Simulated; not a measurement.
{"formula": "Ca4LaO(BO3)3", "space_group": "Cm", "property": "point defect", "of": {"defect": "Ca vacancy", "site": ["Ca", "4b", 0.1287, 0.3186, 0.3381]}, "method": {"name": "r²SCAN supercell at one k-point, searched from several starting structures in PBEsol, corrected for its size, and set against HSE06's band edges", "program": "VASP 6.6.1, with our DFT code for the band edges and the permittivity, and pydefect 0.10.1 for the correction", "known_error": "This sort of defect wasn't checked systematically, but donors' levels deeper than 0.1 eV were 0.4 eV from measured ones on average, and anion vacancies' 0.6 eV, and localised holes were up to 0.8 eV too deep; formation energies were 0.5 eV off for Schottky and Frenkel pairs, nearly all in halides, and a like calculation of neutral oxygen vacancies was 0.8 eV off."}, "notes": ["The remaining notes are on the crystal's structure and ground state.", "The gap in r²SCAN is typically 20 to 30% too narrow, by our tests."], "caution": "Some of these results are doubtful; see the notes after them.", "structure": {"cell": {"a": 8.147, "b": 16.047, "c": 3.628, "beta": 101.4}, "sites": [["Ca", "4b", 0, 0.1144, 0], ["Ca", "4b", 0.1287, 0.3186, 0.3381], ["La", "2a", 0.3532, 0, 0.6652], ["B", "2a", 0.7412, 0, 0.3764], ["B", "4b", 0.3128, 0.1958, 0.7578], ["O", "2a", 0.1734, 0, 0.0818], ["O", "2a", 0.5683, 0, 0.279], ["O", "4b", 0.1601, 0.1687, 0.5588], ["O", "4b", 0.322, 0.2707, 0.9453], ["O", "4b", 0.326, 0.4252, 0.4247], ["O", "4b", 0.4554, 0.1485, 0.7631]], "relaxed_in": "r²SCAN", "starting_structure": "a measured one from the Crystallography Open Database"}, "values": {"host_band_gap_eV": 6.06, "stable_charges": [0, -1, -2], "further_charges_may_be_stable": true, "transition_levels": [{"charges": "0/-1", "above_valence_band_eV": null, "below_conduction_band_eV": null}, {"charges": "-1/-2", "above_valence_band_eV": 2.08, "below_conduction_band_eV": 3.98, "kind": "hole localised at the defect"}], "formation_energy_with_fermi_level_at_valence_band_top_eV": {"+2": 4.44, "0": null, "-1": 4.54, "-2": 6.62}, "formation_energy_with_fermi_level_in_mid_gap_eV": 0.56, "growth_for_these_energies": {"favours_the_defect": "most", "chemical_potentials_from_elements_at_0_K_eV": {"Ca": -5.37}, "in_equilibrium_with": ["O₂ gas at 1000 K and 1 bar", "solid Ca₃(BO₃)₂ from the Materials Project", "solid La₂₆O₂₇(BO₃)₈ from the Materials Project", "solid Ca₃La₃(BO₃)₅ from the Materials Project"]}, "opposite_growth": {"chemical_potentials_from_elements_at_0_K_eV": {"Ca": -1.66}, "in_equilibrium_with": ["solid Ca₃(BO₃)₂ from the Materials Project", "solid La₂₆O₂₇(BO₃)₈ from the Materials Project", "solid Ca₃La₃(BO₃)₅ from the Materials Project", "solid LaB₆ from the Materials Project"], "adds_to_formation_energy_eV": 3.7}, "unpaired_electrons": {"-1": 1, "-2": 0}, "capture_of_a_carrier": {"charge_before": -1, "captures": "electron", "zero_phonon_line_eV": 3.98, "relaxation_energy_eV": 1.14, "mean_phonon_energy_meV": 88, "huang_rhys_factor": 13.0, "classical_barrier_to_nonradiative_capture_eV": 1.76, "emission_peak_if_radiative_eV": 2.84, "emission_width_at_300_K_eV": 0.77}}, "ground_state": {"method": "r²SCAN", "program": "our DFT code", "energy_above_hull_meV_per_atom": 1, "magnetic_order": "none"}, "notes_on_the_results": {"notes": ["Charges from +2 to −2 were calculated, in a supercell of 72 atoms whose images lie 9.8 Å apart. There, at one mean-value k-point, away from Γ, VASP relaxed 40 defect structures with PBEsol, and then, with r²SCAN, the best at each charge that the defect held. A relaxation stops, often at its first step in the second functional, once it is predicted to gain under 4 meV more in the first or 8 meV in the second, and that gain is counted. One that runs out of steps may have up to 50 meV left. The size correction (after Kumagai and Oba) uses a static permittivity of 8.8 to 14.7 by axis. Of two sites it is on the one that is lowest at a charge of −2, by 0.15 eV in PBEsol. Its other charges were started only there, and on another site its levels may differ.", "Aligned by the mean electrostatic potential, HSE06's valence-band top lies 0.78 eV below r²SCAN's, and its conduction-band bottom 0.33 eV above r²SCAN's, whose gap is 4.95 eV with the supercell's settings. Unless it is said below, a deep level stays put while those edges move, so its depth changes by that edge's shift.", "The level (0/−1) isn't given: a further hole may well be held like the one before it, but this method can't show how deeply. At the level (−1/−2) the hole is localised on a single O (one with 1 B and 2 Ca neighbours). Its energy is taken from the orbital that it empties, in the distorted cell with that orbital filled, since r²SCAN would spread it out, and moves with the valence-band top from r²SCAN to HSE06. It isn't known whether the defect can turn positive.", "At a charge of −2, its 6 nearest O (at first 2.33 to 2.56 Å away) move by 0.1 to 0.4 Å outwards, and its nearest B (at first 2.75 Å away) moves about 0.1 Å outwards. At a charge of −1 the defect has the localised hole. 69% of its orbital is on one O, with 26% in all on two more O nearby. The first O's bond to B, of 1.36 Å, lengthens by 0.03 Å, and its 2 bonds to Ca, of 2.29 Å, lengthen by 0.16 Å.", "At a charge of +2 it or the atoms near it can rearrange, but the best such structure that was found misses being stable by 0.12 eV where it comes nearest: one O atom nearby moves 2.2 Å, into the empty site, and then has 2 O at 1.49 Å.", "These energies put the crystal 1 meV per atom above its competing phases of other formulas, which is within the functional's error, so it is taken as level with them, which narrows the chemical potentials' range or fixes them.", "At a charge of −1 the defect can capture an electron from the conduction-band bottom, which frees 3.98 eV. The atoms then move, by 2.4 amu^½ Å in mass-weighted distance, and give 1.14 eV to phonons, so the emission peaks at 2.84 eV. Of that relaxation, 0.43 eV is the correction for the cell's size, mostly for the ions' polarisation beyond it. The motion and its forces are only those within the cell. By the forces that set off that motion, the phonons' mean energy is 88 meV, and so the Huang–Rhys factor is 13. That makes the band 0.75 eV wide at half its height in the cold, and 0.77 eV at 300 K. The two states' parabolas cross 1.8 eV up, which is the classical barrier to capture without light. Any error in HSE06's gap passes into these energies. Stiff modes rule the phonons' mean energy, so the Huang–Rhys factor is a lower bound. The electron is taken from its band's edge, though by this method it first traps itself in this crystal, by 0.71 eV, which would lower the zero-phonon line by as much. In our tests in GaN, this method's emission peaks were 0.15 to 0.9 eV too low.", "At a charge of +2 and 0 at least one starting structure didn't settle, or rearranged the whole cell, and is left out. At a charge of 0 or above, the vacancy's holes can bond the anions around it in many ways. So further starting structures brought those anions together, or moved one towards the empty site. The most promising new structures, if any, were also relaxed in r²SCAN, and count where it finds them clearly lower. A still lower one isn't ruled out. Much of the conduction-band bottom lies on La, whose 4f levels r²SCAN misplaces, so the defect's levels are less sure than usual.", "These further numbers aren't settled. A state at a charge of 0 isn't counted, since this method can't put a further, loosely held hole on the same footing as the trapped first one. If it is counted, then by r²SCAN's own states, at +2, +1, 0, −1 and −2, without the trapped one, the metastable (0/−1) lies 0.23 eV above the valence-band top, and (+2/−1) lies 0.27 eV above the valence-band top. A carrier in a wide orbital is counted from its band edge there, and moves with it from r²SCAN to HSE06. The energy of so spread a hole depends on the cell. At its one k-point, the perfect crystal's highest filled level lies 0.11 eV below the valence-band top.", "By this method a hole also traps itself in the perfect crystal, by 0.88 eV, so no more than the rest of its depth binds it to the defect.", "These numbers aren't settled, and are only for information. With the Fermi level at the valence-band top, the formation energy came out at 4.33 eV or less at a charge of 0. A bound isn't a run's energy, but that of the next charge with a weakly bound carrier added.", "With the Fermi level at the valence-band top, the formation energy is 5.00 eV at a charge of +1. By these runs that charge is never stable, and in a larger cell the defect may not keep it.", "O₂ is taken as no richer than at 1000 K and 1 bar, and all else is at 0 K. With the Fermi level less than 2.75 eV below the conduction-band bottom its energy is below zero, so it would form until it had pushed the Fermi level back.", "Only the nearest neighbours are listed, so longer bonds may be left out. HSE06 often makes so wide a gap too narrow, by a few tenths of an eV or, in the widest, by over 2 eV, so levels may lie further from one edge or both than is given, and one just inside the true gap may be missed. The edges' error also passes into the formation energies of charged states, and of those with a shallow or localised carrier."]}, "run_times": {"this_property": ["Our DFT code, r²SCAN single point (18 atoms, 48 k-points): 15 s on 4 vCPUs (AMD EPYC).", "Our DFT code, HSE06 single point (18 atoms, 24 k-points): 41 s on 16 vCPUs (AMD EPYC).", "Our DFT code, r²SCAN single point with band energies (18 atoms, 81 k-points, bands at 4 k-points): 18 s on 4 vCPUs (AMD EPYC).", "Our DFT code, r²SCAN DFPT Γ-point phonons, permittivity and Born charges with their ground state (18 atoms, 48 k-points, further k-points of its own for the field's response): 48 s on 16 vCPUs (AMD EPYC).", "pydefect, finite-size charge corrections, 39 runs: 2 to 7 s each on 4 vCPUs, summing to 2.0 min.", "Its runs, timed or not, include those on the perfect crystal, and any on an element, but not those behind its hull of competing phases."]}}